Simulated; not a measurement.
{"formula": "Mg8CoGa2", "space_group": "C2/m", "property": "relaxed structure and formation energy", "method": {"name": "r²SCAN", "program": "dft", "known_error": "On magnetic metals in our tests, it missed measured formation enthalpies by 0.08 eV per atom and volumes by 2% on average. Its competing phases and elements may have used any of our builds. Put on one zero, their energies agreed within 0.13 meV per atom in nine of ten, but about one magnetic run in fifty ended in another state."}, "notes": ["A learned potential took the relaxation's first steps, and DFT finished it. No distortion of lower symmetry was looked for, except any that an order of spins or orbitals brings, so the crystal may be unstable against one.", "The hull is built from a list of measured and predicted phases of these elements, in the same method. Most of those were relaxed by a learned potential and then loosely by DFT, which in a few left the potential's cell as it was.", "In our tests the cohesive energies of 22 transition metals missed by 0.4 eV per atom on average, and a compound carries its elements' errors in proportion.", "The states at the Fermi level are averaged over about 0.1 eV.", "A label such as Mg1 counts that element's sites, in the structure's order.", "The formation energy is relative to hcp Mg, ferromagnetic fcc Co (lower in r²SCAN than its usual form) and α-Ga.", "Our list of phases has no other structure of this formula, so none was compared.", "r²SCAN puts the magnetic metals Cr, Fe and Co too low in energy beside many of their compounds, so one that has been made can seem unstable, most of all where that element is among its competing phases. In our tests, the formation energies of CoSb, Co₂P, Zr₂Co, HfCo₂, FeGe, FeSi and Cr₃Si lay about 0.1 to 0.2 eV per atom above measured ones, but those of Pt's alloys with Cr or Fe (CrPt₃, FePt, FePt₃ and Fe₃Pt) lay about as far below.", "r²SCAN can give a metal moments that are too large, or that the real one lacks, and can choose the wrong order."], "values": {"formation_energy_eV_per_atom": -0.018, "energy_above_hull_meV_per_atom": 83, "cohesive_energy_eV_per_atom": 2.21, "band_gap_eV": 0.0, "states_at_fermi_level_per_eV_per_atom": 0.35, "unenhanced_sommerfeld_coefficient_mJ_per_K2_per_mol_of_atoms": 0.82, "density_g_per_cm3": 3.02, "volume_Å3_per_atom": 19.67, "magnetic_order": "antiferromagnetic", "kind_of_order_is_decided_in_this_method": true, "net_moment_μB_per_formula_unit": 0.0, "dimensions_of_bonding": 3, "is_polar": false, "nearest_neighbours_Å": {"Mg–Co": 2.69, "Mg–Ga": 2.79}, "neighbours": {"Mg1": "1 Co at 2.69 Å, 2 Ga at 2.80 Å and 6 Mg at 2.95 to 3.13 Å", "Mg2": "1 Co at 2.71 Å, 3 Ga (1 at 2.79 and 2 at 2.93 Å) and 8 Mg at 3.01 to 3.40 Å", "Mg3": "3 Ga (1 at 2.82 and 2 at 2.99 Å) and 8 Mg at 3.08 to 3.16 Å", "Mg4": "2 Co at 2.77 Å, 2 Ga at 2.85 and 3.44 Å and 7 Mg at 2.95 to 3.16 Å", "Co": "8 Mg (2 at 2.69, 2 at 2.71 and 4 at 2.77 Å) [distorted cube]", "Ga": "10 Mg (9 at 2.79 to 2.99 and 1 at 3.44 Å)"}, "lowest_mixture_of_other_formulas": [{"formula": "Mg5Ga2", "space_group": "Ibam", "share_of_atoms": 0.53, "formation_energy_eV_per_atom": -0.142, "structure_is_from": "the Materials Project"}, {"formula": "Mg", "share_of_atoms": 0.288}, {"formula": "Mg2Co3Ga", "space_group": "R-3m", "share_of_atoms": 0.182, "formation_energy_eV_per_atom": -0.141, "structure_is_from": "our own calculations"}], "energy_above_that_mixture_meV_per_atom": 83}, "structure": {"cell": {"a": 15.43, "b": 4.562, "c": 6.702, "beta": 113.48}, "sites": [["Mg", "4i", 0.0991, 0, 0.4338], ["Mg", "4i", 0.1609, 0, 0.9293], ["Mg", "4i", 0.3145, 0, 0.7389], ["Mg", "4i", 0.4783, 0, 0.209], ["Co", "2a", 0, 0, 0], ["Ga", "4i", 0.3188, 0, 0.3224]], "relaxed_in": "r²SCAN", "before_relaxation": {"source": "a calculated one from the Alexandria database", "space_group": "C2/m", "cell": {"a": 15.469, "b": 4.568, "c": 6.707, "beta": 113.69}, "sites": [["Mg", "4i", 0.0996, 0, 0.4214], ["Mg", "4i", 0.1556, 0, 0.9264], ["Mg", "4i", 0.3152, 0, 0.7451], ["Mg", "4i", 0.48, 0, 0.2033], ["Co", "2a", 0, 0, 0], ["Ga", "4i", 0.3183, 0, 0.322]]}}, "run_times": {"relaxation_and_ground_state": ["The learned potential PET-OMat, first guess at the structure, which DFT may not use (11 atoms): 14 s on 4 vCPUs (AMD EPYC).", "r²SCAN single point, 2 runs (11 atoms): 14 s (160 k-points, light settings) and 16 s (48 k-points, spin-polarised) on 4 vCPUs (AMD EPYC).", "r²SCAN single point, 13 runs (spin-polarised): from 8 s (11 atoms, 160 k-points, light settings) to 49 s (11 atoms, 432 k-points) on 16 vCPUs, summing to 4.4 min.", "r²SCAN relaxation, 3 runs (spin-polarised): from 25 s (11 atoms, 200 k-points, 6 steps) to 40 s (22 atoms, 100 k-points, 5 steps) on 16 vCPUs (AMD EPYC), summing to 99 s.", "r²SCAN single point with band energies (22 atoms, 216 k-points, bands at 274 k-points, spin-polarised): 2.6 min on 16 vCPUs (AMD EPYC).", "Together these used 2.4 vCPU-hours."]}}